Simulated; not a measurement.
{"formula": "K4NpPu3O12", "space_group": "C2/m", "property": "magnetic ordering temperature, exchange couplings and magnons", "method": {"name": "r²SCAN+U (U = 1 eV on Np and 1 eV on Pu) fit to collinear orders' energies, with a classical Monte Carlo", "program": "The DFT code and UppASD 6.0.2", "known_error": "Our tests had too few crystals with such spins to give its error."}, "notes": ["Because of the f moments of Np and Pu, none of the figures below is given as a value.", "The couplings are from the energies of collinear orders, with the relaxed crystal held. 23 runs were made, in cells of up to 80 atoms. The k-meshes have 8 to 16 points.", "The Curie–Weiss temperature is much rougher than an ordering temperature, and can have the wrong sign where couplings compete.", "With a U the couplings and magnons may still be too strong. Classical spins order too low, which can hide that in the temperature.", "An element's sites are numbered as they come in the structure.", "The remaining notes are on the crystal's structure and ground state.", "The ground state's moments on neptunium and plutonium are the spins alone, without the orbital moments that spin–orbit coupling brings. The real moments on neptunium and plutonium, and their order, may be quite different, or they may vanish.", "With spin–orbit coupling a gap in r²SCAN+U is usually too narrow, so it needn't be nearer the real one than the gap without.", "r²SCAN+U can choose the wrong magnetic order, or give one to a crystal that really has none.", "With a U, an order of the f orbitals can distort a crystal far more than it really does."], "caution": "Some of these results are doubtful; see the notes after them.", "values": {"neel_temperature_K": null}, "structure": {"cell": {"a": 8.546, "b": 12.094, "c": 7.4, "beta": 125.11}, "sites": [["K", "2a", 0, 0, 0], ["K", "2b", 0, 0.5, 0], ["K", "4f", 0.25, 0.25, 0.5], ["Np", "2c", 0, 0, 0.5], ["Pu", "2d", 0, 0.5, 0.5], ["Pu", "4e", 0.25, 0.25, 0], ["O", "4g", 0, 0.2433, 0], ["O", "4i", 0.231, 0, 0.4829], ["O", "8j", 0.1219, 0.3714, 0.7578], ["O", "8j", 0.1286, 0.1212, 0.7418]], "relaxed_in": "r²SCAN+U (U = 1 eV on Np and 1 eV on Pu)", "starting_structure": "a calculated one from the Alexandria database"}, "ground_state": {"method": "r²SCAN+U", "program": "dft", "energy_above_hull_meV_per_atom": 41, "magnetic_order": "antiferromagnetic"}, "notes_on_the_results": {"notes": ["They are fitted to E = −Σ J e·e over pairs of unit vectors, so a positive J favours parallel spins. There are 16 couplings, out to 7.4 Å, which take in those of longer bonds. Of the couplings, 8 are too small to tell from none, and taken as none. The fit has no separate term for 6 bonds within that reach, the shortest at 7.40 Å, so their couplings are either missing or taken in by others. The fit misses the energies by 0.37 meV per spin, where those energies span 26 meV per spin. With only 7 of the couplings it misses by 0.72, so the others may be standing in for something else, and the results are rough. The spins are Np 1.0, Pu2 3.0 and Pu1 4.0 μB, by the orders' net moments. Spin–orbit coupling is left out, and the functional describes the f moments of Np and Pu badly, so what follows may be far from the truth.", "The chief couplings in meV, each with the first atom's number of such neighbours and how their spins lie: Np–Pu1 −0.93 (2 at 4.27 Å, parallel), +0.39 (2 at 6.05 Å, opposed); Pu2–Pu2 −4.75 (2 at 4.27 Å, opposed); Np–Pu2 −4.10 (4 at 4.28 Å, opposed), −0.23 (4 at 6.04 Å, parallel); Pu2–Pu1 +7.11 (2 at 4.28 Å, parallel), +0.63 (2 at 6.05 Å, opposed), +0.38 (2 at 6.05 Å, opposed).", "All of one atom's couplings add up to: Np +12.8, Pu2 +29.4, Pu1 +21.7 meV. In such a sum each counts as positive where it favours this order. In the model, parallel spins lie 11 meV per spin above this order, with the structure held.", "In the model this order is stable against every small turn, so no spiral, canting or other order lies lower.", "In a classical Monte Carlo (UppASD) it orders at 56 K, against 96 K in mean field. The Curie–Weiss temperature is +55 K for these classical spins.", "Magnons, by UppASD's linear spin-wave theory without anisotropy: their band is 26 meV wide, and a softer mode lies below the long waves, so no speed is given for them.", "With the same couplings, quantum spins that all had one S would have mean-field and Curie–Weiss temperatures (S + 1)/S times as large as these classical ones. But the model's moments differ in size, and if the real spins do too, no such factor holds.", "The remaining notes are on the crystal's structure and ground state.", "The crystal's relaxation began in space group Im-3m with 20 atoms in the primitive cell, and didn't keep that symmetry.", "In rougher runs, whose k-points may differ, another magnetic order lies only 0.4 meV per Np or Pu atom above the one that is given, and has a gap in r²SCAN+U that is about 0.3 eV narrower.", "The ground state's band edges weren't searched for again with spin–orbit coupling, so its gap with that may be too wide."]}, "run_times": {"this_property": ["r²SCAN+U single point, 23 runs (spin-polarised): from 72 s (40 atoms, 16 k-points) to 14 min (80 atoms, 12 k-points) on 16 vCPUs, summing to 1.8 h.", "UppASD, classical Heisenberg Monte Carlo temperature scan with the model's ground state and spin waves (8 spins and 52 couplings per cell, supercells of some thousands of spins): 25 s on 16 vCPUs (AMD EPYC).", "Together these used 29 vCPU-hours."]}}